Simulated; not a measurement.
{"formula": "Ca2InTaO6", "space_group": "P2_1/c", "property": "lattice thermal conductivity", "of": {"temperature_K": 300}, "method": {"name": "the phonons' Boltzmann equation with three-phonon, four-phonon and isotope scattering, and wave-like tunnelling between branches, on forces from r²SCAN", "program": "The DFT code, phono3py 4.13 and FourPhonon 1.3, with our own scripts for the force constants", "known_error": "In our test of r²SCAN near 300 K on 44 crystals that are bonded in three dimensions, it lay typically 13% above single crystals' measured values and 50% above polycrystals', and one in ten was off by a factor of 2."}, "notes": ["The crystal is taken as perfectly ordered, and any mixing of its elements on one kind of site, as in a solid solution, would usually lower the conductivity, and greatly if their masses differ widely.", "The conductivity is a mean over directions, for the perfect lattice as it is at 0 K, whether or not that survives to this temperature.", "The force constants were fitted to the forces in 70 randomly displaced supercells, with Born charges found by perturbation theory with r²SCAN.", "The strongest bonds set the cubic forces' share, which says little of a loosely held atom.", "The carriers' medians are weighted by the heat that each mode carries, and that of the free path needn't be the product of the other two. These medians follow whichever modes still carry the heat, so more scattering can raise them.", "Branches are counted from the lowest at each wavevector.", "The phonons' mesh has 315 wavevectors, and a listed mode's share of the heat is that of all its equivalent wavevectors together. The modes nearest Γ also stand for the longer waves that the mesh misses, so their shares, and those of the lowest frequencies, depend on the mesh.", "Tunnelling between branches is in the conductivity, and is left out of the shares of the heat and of the medians.", "An element's sites are numbered in the order in which the structure lists them.", "Wavevectors q are in the reciprocal axes of the conventional cell.", "The values leave out spin–orbit coupling.", "The remaining notes are on the crystal's structure and ground state.", "In a wide-gap oxide of Ti, V, Nb, Ta, Mo or W, the gap in r²SCAN is typically 0 to 15% below the measured edge of absorption, by our tests."], "structure": {"cell": {"a": 5.514, "b": 5.718, "c": 9.634, "beta": 124.73}, "sites": [["Ca", "4e", 0.2329, 0.0544, 0.7472], ["In", "2a", 0, 0, 0], ["Ta", "2d", 0.5, 0, 0.5], ["O", "4e", 0.157, 0.1898, 0.4488], ["O", "4e", 0.2549, 0.7126, 0.4404], ["O", "4e", 0.3667, 0.0405, 0.2611]], "relaxed_in": "r²SCAN", "starting_structure": "a calculated one from the Materials Project"}, "values": {"conductivity_W_per_m_K": 5.0, "conductivity_by_axis_W_per_m_K": {"a": 5.0, "b": 4.6, "c": 5.3}, "isotopically_pure_conductivity_W_per_m_K": 5.0, "conductivity_in_100_nm_grains_W_per_m_K": 3.6, "conductivity_by_axis_within_one_100_nm_grain_W_per_m_K": {"a": 3.6, "b": 3.4, "c": 3.7}, "frequency_below_which_heat_is_carried_in_100_nm_grains_cm-1": {"50%": 79, "90%": 273}, "percent_of_heat_by_the_lowest_three_branches_in_100_nm_grains": 61, "lattice_thermal_diffusivity_mm2_per_s": 1.9, "isochoric_heat_capacity_MJ_per_m3_K": 2.64, "heat_carriers": {"median_free_path_nm": 37, "median_speed_km_per_s": 3.2, "median_lifetime_ps": 8.5, "percent_of_heat_capacity_that_carries_half_the_heat": 0.56}, "frequency_below_which_heat_is_carried_cm-1": {"50%": 61, "90%": 204}, "percent_of_heat_by_frequency_cm-1": {"0 to 50": 30, "50 to 100": 46, "100 to 150": 9, "150 to 200": 5, "200 to 250": 2, "250 to 300": 2, "300 to 350": 1, "over 350": 5}, "percent_of_heat_by_branch": {"1": 26, "2": 23, "3": 23, "4": 4, "5": 3, "6": 1, "7 to 60": 20}, "modes_that_carry_the_most_heat": [{"branch": 3, "at": "q = (0, 1/7, 0)", "equivalent_wavevectors": 2, "frequency_cm-1": 57, "speed_km_per_s": 6.5, "lifetime_ps": 19, "percent_of_heat": 3.8}, {"branch": 3, "at": "q = (1/9, 0, −1/5)", "equivalent_wavevectors": 2, "frequency_cm-1": 49, "speed_km_per_s": 6.1, "lifetime_ps": 24, "percent_of_heat": 3.5}, {"branch": 3, "at": "q = (1/9, 0, 0)", "equivalent_wavevectors": 2, "frequency_cm-1": 52, "speed_km_per_s": 6.2, "lifetime_ps": 21, "percent_of_heat": 3.4}, {"branch": 3, "at": "q = (0, 0, 1/5)", "equivalent_wavevectors": 2, "frequency_cm-1": 55, "speed_km_per_s": 6.4, "lifetime_ps": 19, "percent_of_heat": 3.3}, {"branch": 1, "at": "q = (0, 0, 1/5)", "equivalent_wavevectors": 2, "frequency_cm-1": 29, "speed_km_per_s": 3.5, "lifetime_ps": 51, "percent_of_heat": 2.5}, {"branch": 3, "at": "q = (1/9, 1/7, 0)", "equivalent_wavevectors": 4, "frequency_cm-1": 76, "speed_km_per_s": 5.9, "lifetime_ps": 8.4, "percent_of_heat": 2.2}, {"branch": 1, "at": "q = (1/9, 0, −1/5)", "equivalent_wavevectors": 2, "frequency_cm-1": 27, "speed_km_per_s": 3.4, "lifetime_ps": 48, "percent_of_heat": 2.2}, {"branch": 3, "at": "q = (1/9, 1/7, −1/5)", "equivalent_wavevectors": 4, "frequency_cm-1": 74, "speed_km_per_s": 6.0, "lifetime_ps": 7.4, "percent_of_heat": 2.0}], "heat_capacity_weighted_anharmonic_linewidth_percent_of_frequency": 2.4, "cubic_forces_at_classical_thermal_displacements_percent_of_harmonic": 16, "four_phonon_percent_of_heat_carrying_phonons_scattering": 10, "tunnelling_percent_of_conductivity": 11}, "ground_state": {"method": "r²SCAN", "program": "dft", "energy_above_hull_meV_per_atom": 0, "magnetic_order": "none"}, "notes_on_the_results": {"notes": ["The conductivity would be 12% higher without four-phonon scattering, and unchanged in the relaxation-time approximation.", "Our own correction for the longest sound waves, which phono3py's mesh samples poorly, gives 16% of the conductivity.", "The grains' walls are taken to scatter every phonon. The conductivity in grains includes 0.56 W/(m K) of tunnelling, which was calculated again with the walls' scattering added to the modes' widths. The values by axis within one grain include tunnelling.", "Tunnelling isn't calculated again for the mean values without four-phonon scattering and with one isotope of each element, but is held at 0.56 W/(m K).", "By the fitted force constants, the lowest optical mode at Γ is 87 cm⁻¹, moving the atoms mostly along a, with 55% of its kinetic energy on Ta, 21% on O (12% on O1) and 15% on In; and the lowest mode of the waves that double the cell, at q = (0, 0, 1/2), is 66 cm⁻¹, moving the atoms mostly along a, with 43% of its kinetic energy on Ta, 25% on In, 19% on O and 14% on Ca. A mode can be low because its atoms are heavy, so these shares needn't show which atom is held most loosely.", "A separate calculation of its harmonic spectrum, by frozen waves, found no imaginary mode at its own wavevectors."]}, "run_times": {"this_property": ["Drawing of randomly displaced supercells: 2 s on 4 vCPUs (Intel Xeon).", "r²SCAN single point, 74 runs: from 6 s (60 atoms, 6 k-points) to 22 s (100 atoms, 6 k-points) on 16 vCPUs (AMD EPYC), summing to 16 min.", "r²SCAN DFPT permittivity and Born charges with their ground state (20 atoms, 36 k-points, further k-points of its own for the field's response): 21 s on 16 vCPUs (AMD EPYC).", "phono3py and FourPhonon, phonon Boltzmann transport with three-phonon scattering and randomly sampled four-phonon processes, after a fit of force constants to given forces (20 atoms, 315 three-phonon q-points): 7.0 min on 16 vCPUs (AMD EPYC).", "Together these used 6.2 vCPU-hours."]}}